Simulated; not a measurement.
{"formula": "GdAl2", "space_group": "Fd-3m", "property": "the thermal expansion, the Grüneisen parameter, and the volume and bulk modulus when warm", "method": {"name": "quasi-harmonic phonons, starting from the crystal as relaxed in r²SCAN", "program": "The DFT code; the learned potential PET-OMat", "settings": {"functional": "r2SCAN", "axes": false}, "run_in": "r²SCAN", "by_quantity": ["bulk modulus: r²SCAN, Reuss's bound at 300 K", "Grüneisen parameter, linear thermal expansion: r²SCAN, quasi-harmonic to first order, at 300 K", "heat capacity: r²SCAN, quasi-harmonic to first order, at constant pressure, with the electrons' part, if any, at 300 K", "mean linear thermal expansion: r²SCAN, quasi-harmonic to first order"], "in_general": "Phonons at a few wavevectors are calculated with the crystal pulled and pushed, after relaxing it in the chosen functional. Grüneisen's relation gives the expansion, at the volume of 0 K. Further anharmonicity and magnetic disorder are left out. For 50 simple crystals at 300 K, PBEsol and r²SCAN were typically 5–10% off measurement, and one time in ten a quarter off (Adachi, 2009; Corruccini and Gniewek, 1961; others). The DFT code gives the forces and stresses. Our own scripts take the compliance and the phonons by finite differences, and sum over the modes. Learned potentials, on structures that they relaxed, usually guide the choice of wavevectors and swelling.", "caveats": ["Learned potentials only chose its wavevectors and screened its stability.", "This first-order formula was chosen here over the full quasi-harmonic one because it matched measured expansions better, and this crystal may have been among those compared."]}, "notes": ["Thermal expansion, quasi-harmonic to first order, in the DFT code with r²SCAN. The phonons are frozen waves at 2 special wavevectors, in supercells of up to 12 atoms, with the crystal pulled and pushed by up to 0.8%. The wavevectors were chosen by the learned potential PET-OMat, which gives 12.8 × 10⁻⁶/K for the mean coefficient, on a structure that the potential relaxed and DFT didn't. In our tests such a set typically missed a denser one's mean coefficient by 1%, and one time in ten by 4%."], "structure": {"origin_choice": 2, "cell": {"a": 7.889}, "sites": [["Gd", "8a", 0.125, 0.125, 0.125], ["Al", "16d", 0.5, 0.5, 0.5]], "relaxed_in": "r²SCAN", "starting_structure": "a calculated one from the Materials Project"}, "values": {"mean_linear_thermal_expansion_at_300_K_by_r²SCAN_in_10⁻⁶/K": 11.4, "mean_linear_thermal_expansion_from_300_to_1000_K_by_r²SCAN_in_10⁻⁶/K": 12.2, "mean_Grüneisen_parameter_at_300_K_by_r²SCAN": 1.46, "thermal_pressure_coefficient_at_300_K_by_r²SCAN_in_MPa/K": 2.74, "Reuss_bulk_modulus_at_300_K_by_r²SCAN_in_GPa": "78.3 (and 81.5 at 0 K without vibrations)", "heat_capacity_at_constant_pressure_at_300_K_by_r²SCAN_in_J/(K·mol_of_atoms)": 23.6, "volume_at_300_K_with_vibrations_by_r²SCAN_in_Å³_per_atom": "20.71 (and 20.46 without them)", "mean_linear_thermal_expansion_at_300_K_in_the_full_quasi-harmonic_approximation_by_r²SCAN_in_10⁻⁶/K": 12.0, "share_of_the_positive_part_of_the_expansion_at_300_K_that_modes_with_a_negative_Grüneisen_parameter_cancel_by_r²SCAN_in_%": 0}, "notes_on_the_results": {"notes": ["At 300 K the mean linear coefficient is 11.4 × 10⁻⁶/K. The mean coefficient is 6.5 at 100 K, 10.3 at 200 K, 11.9 at 400 K, 12.1 at 500 K, 12.3 at 700 K, 12.5 at 1000 K and 12.6 at 1300 K, and averages 12.2 from 300 to 1000 K. The modes and the stiffness are kept as at 0 K, so a real crystal's coefficient usually rises further when hot.", "At 300 K the coefficient is the mean Grüneisen parameter, 1.46, times the heat capacity, 1.88 J/(K cm³), over three times the bulk modulus, 80.1 GPa by Reuss's bound, all at the volume that zero-point motion gives at 0 K. The first two multiply to the thermal pressure coefficient, by which the pressure rises at fixed volume: 2.74 MPa/K. The full quasi-harmonic approximation, which lets the crystal soften as it swells and here, as a simplification, takes each frequency as a straight line in the strain, gives 12.0 × 10⁻⁶/K, which is no surer.", "The lowest third of the modes, at 103 cm⁻¹ on average and with 96% of their kinetic energy on Gd, have a Grüneisen parameter of 1.27, and add 3.5 × 10⁻⁶/K to the mean coefficient. For the middle third (210 cm⁻¹, 97% on Al) those are 1.48 and 3.8, and for the highest (276 cm⁻¹, 99% on Al) 1.69 and 4.1. In our test, a finer set of wavevectors typically moved such a parameter by under 0.1, but by up to 0.4, and a frequency by up to 6%. The electrons add 0.1 × 10⁻⁶/K to the mean coefficient. No mode at these wavevectors has a negative Grüneisen parameter.", "Zero-point motion changes the static crystal's volume by +0.55%, and warming to 300 K by a further +0.67%, which makes 20.71 Å³ per atom. That takes the bulk modulus from the static crystal's 81.5 GPa to 78.3. The heat capacity at 300 K is 23.3 J/(K·mol of atoms) at constant volume, and 23.6 at constant pressure. Of each, 0.3 is the electrons'.", "The calculated modes' frequencies follow, in cm⁻¹ at the volume of 0 K, with each one's Grüneisen parameter under an even pressure in brackets. At L, which stands for 50.0% of the zone: 2 × 87 (1.46), 2 × 109 (1.01), 111 (1.17), 117 (1.36), 2 × 173 (1.50), 200 (1.21), 2 × 231 (1.55), 2 × 231 (1.57), 233 (1.70), 2 × 276 (1.77), 287 (1.61), 357 (1.79). At X, which stands for 50.0% of the zone: 2 × 89 (1.60), 2 × 110 (1.04), 2 × 110 (1.21), 2 × 180 (1.36), 2 × 226 (1.47), 2 × 233 (1.70), 2 × 236 (1.72), 2 × 260 (1.52), 2 × 331 (1.74).", "In DFT the crystal is stable at the wavevectors that were calculated, near the volume that zero-point motion gives it, and hasn't been tested elsewhere. The electrons are smeared by 0.25 eV, which can hide an instability that comes from states near the Fermi level. The crystal is stable throughout the zone in the learned potential PET-OMat, on a structure that the potential relaxed and DFT didn't. Left out are defects, melting and other changes of phase, and any anharmonicity beyond the modes' shift with strain. The spins keep their order at 0 K, so what its loss does to the volume, which makes Invar and other magnets shrink, is left out too."], "on_the_method": {"caveats": ["The wavevectors were chosen by the learned potential PET-OMat, which gives 12.8 × 10⁻⁶/K for the mean coefficient, on a structure that the potential relaxed and DFT didn't. In our tests such a set typically missed a denser one's mean coefficient by 1%, and one time in ten by 4%.", "For the middle third (210 cm⁻¹, 97% on Al) those are 1.48 and 3.8, and for the highest (276 cm⁻¹, 99% on Al) 1.69 and 4.1. In our test, a finer set of wavevectors typically moved such a parameter by under 0.1, but by up to 0.4, and a frequency by up to 6%."]}}, "run_times": {"this_calculation": ["The learned potential PET-OMat, relaxation, and quasi-harmonic phonons in supercells (6-atom unit cell): 39 s on 4 vCPUs (Intel Xeon).", "r²SCAN single point, 6 runs (6 atoms, 9×9×9 k-mesh, spin-polarised): 9 to 17 s each on 4 vCPUs (AMD EPYC), summing to 85 s.", "r²SCAN single point, 10 runs (12 atoms, 108 k-points, spin-polarised): 15 to 55 s each on 16 vCPUs, summing to 4.3 min.", "Together these used 77 vCPU-minutes."]}}